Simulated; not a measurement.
{"film": "amorphous In–Ga–Zn oxide (In:Ga:Zn = 3:1:2)", "defect": "an oxygen vacancy", "series": "Oxygen vacancies in amorphous In–Ga–Zn oxide (In:Ga:Zn = 3:1:2), from site to site", "method": "Plane-wave PAW DFT in our DFT code, at the one k-point (¼, ¼, ¼) and at the film's own fixed lattice. r²SCAN found the structures, with the middle of a smooth cutoff at 330 eV in the searches and then at 540 eV. HSE06, DD-PBE0 and HISS are single points at those structures, at 510 eV. DD-PBE0 has 1/ε∞ = 0.26 of exact exchange, by the film's calculated ε∞, and HISS is a double range-separated hybrid. An even number of electrons was relaxed without spin, and then tested for a lower magnetic state in r²SCAN, but in the hybrids only at saddles with a narrow gap. \"HSE06, relaxed\" is no single point, but has each structure converged again in HSE06. At each charge DFT relaxed starting structures about the site, and for a full shell that stayed there a learned potential proposed more. The lowest form at the site was taken, which needn't be the lowest in the cell. Where hops were searched, it then settled, step by step, into any lower minimum that it reaches with its electrons kept, either over less than 0.2 eV or, if that minimum is no hop away, by a way no higher than its lowest hop. Values are for the settled form unless they say otherwise. A vacancy lies at that O site of the perfect film which is left over when all O are matched to those by the least movement, so it can move while trapped electrons stay on some of the same metals. An ionised one often settles at another site, and its main level then includes that move. Annealing, which wasn't done, would let an ionised one find lower sites and the glass close up further about it, and so raise its levels. A formation energy has the Fermi level at the conduction edge, counts O from ½O₂ and H from ½H₂ at rest, and has Kumagai and Oba's correction for a charge's images. A level (q/q′) is the Fermi level at which those charges tie. Levels are counted from the same method's conduction edge in the perfect cell, with its atoms at rest, so a negative one is in the gap and a positive one in the band. That edge is at Γ, from a 2×2×2 mesh. Electrons that spread over more than a quarter of the atoms are the band's, and give no value. Atoms' shares and charges, lengths and harmonic wavenumbers are r²SCAN's. A free energy adds the ideal gas and three modes for each atom that comes or goes, and no other change in the film's vibrations or edges. To see whether the glass itself had relaxed, each full shell's form was undone, with any missing O put back in the best of up to 25 holes. A form one hop away wasn't, and may include such a gain. It's the end of one of the lowest few hops, and others may end lower. In, Ga and Zn count as bonded to O within 2.65, 2.35 and 2.5 Å, and to H within 2.45, 2.2 and 2.25. A bond to O is broken or made if it passes that by 0.15 Å on both sides. Coordinates are in Å from the O, the vacant site, the H or the middle of two H.", "film's_making": "The film is modelled by 7 cubic, periodic and stoichiometric cells of 168 atoms, with no surface and no hydrogen of their own. A learned potential cooled each from a melt, at 10 K/ps from 1,900 to 700 K, at no pressure. 1 more of this film's cells was dropped for beginning to crystallise. r²SCAN relaxed the cells to zero pressure, though a cube keeps a shear stress of about 1 GPa, and aged them: it put a vacancy (neutral, and +2) or a proton at each O, or a hydride beside each metal atom, relaxed, undid that and relaxed again, and kept any form that was over 0.04 eV lower with no O–O or metal–metal bond. A wider search can still find lower ones. A sputtered or ALD film isn't made so, and its structure may differ.", "known_errors": "At 34 sites r²SCAN's search was repeated with twice the effort and another seed. Of their 60 forms, 49 kept their energy within 0.05 eV. Seven came out lower, by up to 0.4 eV (about 30% of r²SCAN's gap), and four higher, by up to 0.75. Forms in five compositions were relaxed again in cells eight times as large, in r²SCAN at the lower cutoff and with no new search. Some bare vacancies then gave their electrons to the band, and fell by 0.4 to 1.5 eV (30% of r²SCAN's gap or more), so the small cell can hold forms that a film wouldn't. They were all three neutral ones whose filled level lay within 0.3 eV of the conduction edge, three of 13 from there to 0.7, and seven of nine at +1 within 0.6, but none of 13 deeper forms. With electrons kept at the defect, 39 levels moved by 0.05 eV (root mean square; 4% of that gap), and 81 formation energies by 0.06, but 20 others, in which more than five atoms move over 0.5 Å, by 0.18 (15%). At the same structures, 16 r²SCAN levels differed in VASP by 0.04 eV, and 40 formation energies by 0.07 (root mean squares; 3 and 5% of the gap). From each method's conduction edge, 29 levels lay on average 0.57 eV higher in r²SCAN than in the RPA with G₀W₀'s edge, and 0.40 higher in HSE06 (19 and 14% of G₀W₀'s gap). DD-PBE0's and HISS's differed from the RPA's by 2 and 5% of it (root mean squares), though their gaps are 17% wider. Where the ionised vacancy barely stays at its site, how far it settles depends on the search. ", "lab_check": "We found no measured thermodynamic level or formation energy of this defect in an amorphous film, so those and their trends with composition are unchecked. In crystalline ZnO, each method makes the vacancy deep, with no stable +1 charge, as is observed. Its filled level's depth there was 32% (1.0 eV) less than its absorption peak's energy in HSE06, which misses our bar of 0.8 eV, and 9 to 11% less in DD-PBE0 and HISS. With no bar set, 53 neutral vacancies' filled levels in amorphous InGaZnO₄ were compared with the mean optical depths of states in two sorts of transistor, which were put down to vacancies only by comparison with DFT. On average HSE06's were 17 and 31% too shallow, DD-PBE0's 36 and 13% too deep, and HISS's within 15%. HSE06's gap of amorphous InGaZnO₄ is 21% under measured ones, and DD-PBE0's and HISS's are 8 to 9% over.", "cell": {"atoms": "In36 Ga12 Zn24 O96", "side_Å": 12.97, "film's_density_g/cm³": 6.19}, "site": "cell 1, site 99 (In3Zn), an O that was chosen at random, apart from its cell's others", "that_O_in_the_perfect_film": {"its_metals_(and_how_many_O_each_has)": "Zn at 1.92 Å (4 O), In at 2.12 Å (5 O), In at 2.20 Å (6 O), In at 2.28 Å (5 O)", "Bader_charge_e": -1.29, "electron's_potential_energy_over_the_mean_at_O_eV": 0.34, "atoms_within_3.5_Å_xyz": "O 0.00 0.00 0.00; Zn 0.20 -1.31 -1.38; In -1.68 1.26 0.30; In 1.54 1.56 0.19; In -0.14 -0.93 2.08; O -0.16 2.49 0.99; O 0.20 -2.66 0.91; O 1.66 0.06 2.30; O -2.13 -0.12 1.97; O -1.97 1.39 -1.82; O 3.01 0.12 -0.24; O -1.61 -2.15 -1.57; O 0.39 -0.45 -3.18; O 1.30 2.45 -1.90; O 1.87 -2.44 -1.40"}, "cell's_gap_eV": {"r²SCAN": 0.98, "HSE06": 2.08, "DD-PBE0": 2.86, "HISS": 2.97, "HSE06, relaxed": 2.13}, "calculated_static_permittivity_in_the_correction": 13.9, "charges": [{"charge": "+2", "starting_structures": "27, of which 7 went to another place or bonding", "has_settled_at_another_O_site": {"its_metals_(and_how_many_O_each_has)": "Zn at 1.92 Å (5 O), In at 2.07 Å (5 O), In at 2.10 Å (6 O)", "Bader_charge_e": -1.29, "electron's_potential_energy_over_the_mean_at_O_eV": 0.72}, "from_the_chosen_site_Å": 2.68, "film's_change": {"furthest_move": "O by 2.42 Å", "move_over_0.5_Å": "4 O and 1 In", "bonds_broken": "1 In–O and 1 Zn–O", "bonds_made": "4 In–O and 2 Zn–O"}, "atoms_within_3.5_Å_xyz": "O 1.51 1.12 -0.49; Zn 0.34 1.79 0.89; In 1.77 -0.95 -1.11; O 0.07 -2.20 -1.00; In -1.90 -1.61 -0.85; O -1.55 2.22 0.47; O 1.86 -1.99 1.03; O 0.37 0.97 2.74; Ga -2.81 1.01 1.10; O -3.21 -0.06 -0.32; Zn 1.35 1.81 -2.45; In 2.02 -0.63 2.60; O 1.44 -0.07 -3.08; In 0.08 -3.19 1.17; O -1.97 -2.65 1.01; O -2.43 -0.18 2.48", "formation_energy_eV": {"r²SCAN": 1.59, "HSE06": 1.7, "DD-PBE0": 2.4, "HISS": 2.67, "HSE06, relaxed": 1.73}, "of_which_the_images'_correction_in_r²SCAN_eV": 0.41, "formation_energy_at_the_chosen_site,_before_it_settles_eV": {"r²SCAN": 2.14, "HSE06": 2.18, "DD-PBE0": 2.88, "HISS": 3.08, "HSE06, relaxed": 2.23}, "to_add_for_a_free_energy_eV": {"for its O, against 0.2 bar of O₂": {"100 °C": -0.39}}}, {"charge": "+1", "starting_structures": "1, of which 1 gave electrons to the conduction band", "no_form": "r²SCAN found none here, and the hybrids weren't tried."}, {"charge": "0", "starting_structures": "59, of which 55 gave electrons to the conduction band and 4 went to another place or bonding", "no_form": "r²SCAN found none here, and the hybrids weren't tried."}], "level_(+2/0)_from_the_conduction_edge_eV": "None was found: in r²SCAN no starting structure held further electrons at the defect while that stayed at its site, so there it's a shallow donor.", "note_on_the_runs": "A run of rough relaxations has up to four, with the time of all and the steps of the longest.", "run_times": ["rough r²SCAN relaxations of a search, in our DFT code, 28 runs (167 to 168 atoms): 75 to 597 s each on 8 vCPUs (AMD EPYC, Intel Xeon).", "relaxations with a learned potential, and not DFT (167 atoms): 7 s on one shared H100.", "rough r²SCAN relaxations of a search, in our DFT code, 10 runs (167 atoms): 452 to 5,112 s each on 4 vCPUs (AMD EPYC, Intel Xeon).", "r²SCAN relaxation and single point, in our DFT code, 3 runs (167 to 168 atoms): 189 to 228 s each on 8 vCPUs (AMD EPYC).", "single points in HSE06, DD-PBE0, HISS, with the search for lower states, in our DFT code, 3 runs (167 to 168 atoms): 37 to 51 s each on one H200.", "HSE06 relaxation and single point, in our DFT code, 3 runs (167 to 168 atoms): 21 to 25 s each on one H200.", "the molecule O₂ in each method, in our DFT code (2 atoms): 46 s on one H200.", "r²SCAN force constants by finite differences, in our DFT code (168 atoms): 232 s on 8 vCPUs (AMD EPYC).", "rough r²SCAN relaxations of a search, in our DFT code (168 atoms): 13 s on one H200.", "r²SCAN relaxation and single point, in our DFT code (168 atoms): 13 s on one H200.", "single points in r²SCAN, HSE06, DD-PBE0, HISS, with the search for lower states, in our DFT code (168 atoms): 118 s on one H200.", "single points in HSE06, with the search for lower states, in our DFT code (168 atoms): 37 s on one H200."]}